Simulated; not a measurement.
{"formula": "Ag2RuF6", "space_group": "C2/m", "property": "orbital make-up of the electronic states", "method": {"name": "r²SCAN, with Löwdin's projections of the states", "program": "our DFT code", "known_error": "In our tests on 61 crystals, our DFT code and VASP agreed within 0.05 eV on a centre and 1 point on a share nine times in ten, but another choice of orbitals often changes a share by 10 to 60% of itself, and typically moves a centre by 0.1 eV, or by 0.3 for an early metal's d and 0.7 for a metal's p."}, "notes": ["Our DFT code projects the states on free atoms' orbitals, made orthogonal by Löwdin's method, and our own script averages over energy, so counts and shares are approximate.", "A shell's centre is the mean energy of the middle 80% of its filled states, over all its element's atoms, and its marks are the means around their 10% and 90% points. Its count includes its share of the bonds, so a formally empty shell has one too.", "What a shell has below the lowest energy that is counted, as in the 2s bands of N, O and F, is left out, so its count can be short.", "Energies are from the valence-band top, and states are counted down to −12 eV. A shell may have gaps between its marks, so its centre is a mean and needn't be a level. Weight in a distant band can pull a mark far out, and the centre too.", "The shares of the highest filled and the lowest empty state are means over any states that are degenerate with them. Those within 0.3 eV can differ, since a flatter band nearby can outweigh that state.", "The rest of the states lies in shells that aren't named, such as most elements' outer s, or in no orbital, as between the atoms. Most metals' empty p shells aren't projected on, so their neighbours' counts and shares take in part of that weight.", "The remaining notes are on the crystal's structure and ground state.", "r²SCAN can choose the wrong magnetic order, or give one to a crystal that really has none."], "caution": "The crystal's structure or ground state is in some doubt; see the notes after the results.", "values": {"filled_shells": {"Ag 4d": {"electrons_per_atom": 9.9, "centre_eV": -1.93, "lower_mark_eV": -3.7, "upper_mark_eV": -1.2}, "Ru 4d": {"electrons_per_atom": 5.6, "centre_eV": -3.94, "lower_mark_eV": -7.5, "upper_mark_eV": -0.3}, "F 2p": {"electrons_per_atom": 5.6, "centre_eV": -5.16, "lower_mark_eV": -7.0, "upper_mark_eV": -3.1}}, "shares_within_0.3_eV_of_the_valence_band_top_percent": {"Ru 4d": 66, "F 2p": 24, "Ag 4d": 6, "the rest": 4}, "shares_within_0.3_eV_of_the_conduction_band_bottom_percent": {"Ru 4d": 74, "F 2p": 22, "Ag 4d": 2, "the rest": 3}, "shares_of_the_highest_filled_state_percent": {"Ru 4d": 62, "F 2p": 26, "Ag 4d": 9, "the rest": 3}, "shares_of_the_lowest_empty_state_percent": {"Ru 4d": 75, "F 2p": 20, "Ag 4d": 1, "the rest": 4}}, "structure": {"cell": {"a": 5.8, "b": 9.318, "c": 4.917, "beta": 94.96}, "sites": [["Ag", "4g", 0, 0.3472, 0], ["Ru", "2c", 0, 0, 0.5], ["F", "4i", 0.2637, 0, 0.2989], ["F", "8j", 0.1436, 0.1479, 0.7407]], "relaxed_in": "r²SCAN", "starting_structure": "a calculated one, made by putting other elements into a structure from the Materials Project or the Crystallography Open Database and relaxing it with the learned potential PET-OMat"}, "ground_state": {"method": "r²SCAN", "program": "our DFT code", "energy_above_hull_meV_per_atom": 0, "magnetic_order": "antiferromagnetic", "kind_of_order_is_decided_in_this_method": false}, "notes_on_the_results": {"notes": ["The remaining notes are on the crystal's structure and ground state.", "The magnetic order is undecided, since the lowest states are too close to rank with confidence.", "The gap depends on the order: in r²SCAN and on the same k-points, another state, with a net moment of 2.0 μB per formula unit, has a gap that is 0.12 eV narrower.", "Without a U, the gap in r²SCAN of a compound with moments on an open d shell can be several times too narrow.", "The ground state leaves out spin–orbit coupling, which is strong on Ru, and can change or remove the moments, and with them the order and any gap."]}, "run_times": {"this_property": ["Our DFT code, r²SCAN single point with density of states (18 atoms, 108 k-points, 720-point k-mesh for the density of states, spin-polarised): 1.8 min on 16 vCPUs (AMD EPYC)."]}}